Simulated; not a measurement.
{"formula": "SrCa3Ni8", "space_group": "R3m", "property": "Bader charges", "method": {"name": "r²SCAN, with Bader's analysis of the density", "program": "our DFT code", "known_error": "In our tests on over 100 crystals, our DFT code's and VASP's mean charges of an element differed by 0.01 e in the median, and by about 0.3 e at most, in perchlorates, where our DFT code's match a calculation with all the electrons."}, "notes": ["A Bader charge is not an oxidation state: in a salt it's usually smaller, and in an alloy it also counts how the atoms share the space.", "Our own script averages the atoms' charges, and gives any maximum of the density on a bond between two like atoms of a non-metal or metalloid to those atoms.", "Electrons between the atoms, as in an electride, count as an atom's unless the density has a maximum there."], "caution": "The crystal's structure or ground state is in some doubt; see the notes after the results.", "structure": {"cell": {"a": 5.075, "c": 24.914}, "sites": [["Sr", "3a", 0, 0, 0], ["Ca", "3a", 0, 0, 0.1258], ["Ca", "3a", 0, 0, 0.4998], ["Ca", "3a", 0, 0, 0.6238], ["Ni", "3a", 0, 0, 0.3117], ["Ni", "3a", 0, 0, 0.8127], ["Ni", "9b", 0.1662, 0.8338, 0.3975], ["Ni", "9b", 0.168, 0.832, 0.8942]], "relaxed_in": "r²SCAN", "starting_structure": "a calculated one from the Alexandria database"}, "values": {"mean_charges_e": {"Sr": 1.16, "Ca": 1.25, "Ni": -0.62}, "mean_basin_volumes_Å3": {"Sr": 16.2, "Ca": 12.5, "Ni": 16.4}}, "ground_state": {"method": "r²SCAN", "program": "our DFT code", "energy_above_hull_meV_per_atom": 47, "magnetic_order": "ferromagnetic", "kind_of_order_is_decided_in_this_method": false}, "notes_on_the_results": {"notes": ["The remaining notes are on the crystal's structure and ground state.", "The magnetic order is undecided, since the lowest states are too close to rank with confidence. DFT often gives a metal weak moments that the real one lacks, so this one's may not be real."]}, "run_times": {"this_property": ["Our DFT code, r²SCAN single point with Bader charges (12 atoms, 500 k-points, spin-polarised): 37 s on 16 vCPUs (AMD EPYC)."]}}